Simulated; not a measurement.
{"formula": "La2Ir4InGa3", "space_group": "P-4m2", "property": "relaxed structure and formation energy", "method": {"name": "r²SCAN", "program": "our DFT code", "known_error": "On alloys and other crystals with few anions or none in our tests, it missed measured formation enthalpies by 0.05 eV per atom and volumes by 1.5% on average. Its competing phases and elements may have used any of our builds. Put on one zero, their energies agreed within 0.13 meV per atom in nine of ten, but about one magnetic run in fifty ended in another state."}, "notes": ["A learned potential took the relaxation's first steps, and DFT finished it. No distortion of lower symmetry was looked for, except any that an order of spins or orbitals brings, so the crystal may be unstable against one.", "The values with spin–orbit coupling rest on a further run, with no atom moved. All the others leave it out. In our tests on six compounds, our DFT code and VASP differed by 0.01 eV per atom on average in the coupling's effect on the formation energy.", "The hull is built from a list of measured and predicted phases of these elements, in the same method. Most of those were relaxed by a learned potential and then loosely by DFT, which in a few left the potential's cell as it was.", "In our tests the cohesive energies of 22 transition metals missed by 0.4 eV per atom on average, and a compound carries its elements' errors in proportion.", "The states at the Fermi level are averaged over about 0.1 eV.", "A label such as Ir1 counts that element's sites, in the structure's order.", "The formation energy is relative to double hcp La, fcc Ir, tetragonal In and α-Ga.", "Our list of phases has no other structure of this formula, so none was compared."], "structure": {"cell": {"a": 4.328, "c": 10.492}, "sites": [["La", "2g", 0, 0.5, 0.2331], ["Ir", "1a", 0, 0, 0], ["Ir", "1b", 0.5, 0.5, 0], ["Ir", "2g", 0, 0.5, 0.6436], ["In", "1c", 0.5, 0.5, 0.5], ["Ga", "1d", 0, 0, 0.5], ["Ga", "2g", 0, 0.5, 0.8811]], "relaxed_in": "r²SCAN", "before_relaxation": {"source": "a calculated one from the Alexandria database", "space_group": "P-4m2", "cell": {"a": 4.342, "c": 10.632}, "sites": [["La", "2g", 0, 0.5, 0.2325], ["Ir", "1a", 0, 0, 0], ["Ir", "1b", 0.5, 0.5, 0], ["Ir", "2g", 0, 0.5, 0.6451], ["In", "1c", 0.5, 0.5, 0.5], ["Ga", "1d", 0, 0, 0.5], ["Ga", "2g", 0, 0.5, 0.8802]]}}, "values": {"formation_energy_eV_per_atom": -0.753, "energy_above_hull_meV_per_atom": 25, "cohesive_energy_eV_per_atom": 5.48, "band_gap_eV": 0.0, "states_at_fermi_level_per_eV_per_atom": 0.39, "unenhanced_sommerfeld_coefficient_mJ_per_K2_per_mol_of_atoms": 0.93, "density_g_per_cm3": 11.58, "volume_Å3_per_atom": 19.65, "magnetic_order": "none", "formation_energy_with_spin_orbit_eV_per_atom": -0.736, "band_gap_with_spin_orbit_eV": 0.0, "states_at_fermi_level_with_spin_orbit_per_eV_per_atom": 0.42, "dimensions_of_bonding": 3, "is_polar": false, "nearest_neighbours_Å": {"Ir–Ga": 2.49, "Ir–In": 2.64, "La–Ir": 3.27}, "neighbours": {"La": "8 Ir (4 at 3.27 and 4 at 3.32 Å), 6 Ga (4 at 3.29 and 2 at 3.54 Å) and 2 In at 3.54 Å", "Ir1 and Ir2": "4 Ga at 2.50 Å, 4 Ir at 3.06 Å and 4 La at 3.27 Å [distorted cuboctahedron]", "Ir3": "3 Ga (1 at 2.49 and 2 at 2.64 Å), 2 In at 2.64 Å and 4 La at 3.32 Å", "In": "4 Ir at 2.64 Å, 4 Ga at 3.06 Å and 4 La at 3.54 Å [distorted cuboctahedron]", "Ga1": "4 Ir at 2.64 Å, 4 In at 3.06 Å and 4 La at 3.54 Å [distorted cuboctahedron]", "Ga2": "5 Ir (1 at 2.49 and 4 at 2.50 Å) and 4 La at 3.29 Å"}, "shortest_distances_of_other_pairs_Å": {"Ga–Ga": 3.95}, "lowest_mixture_of_other_formulas": [{"formula": "LaIr2Ga2", "space_group": "P4/nmm", "share_of_atoms": 0.568, "formation_energy_eV_per_atom": -0.823, "structure_is_from": "OQMD"}, {"formula": "La5Ir6In11", "space_group": "Cmmm", "share_of_atoms": 0.2, "formation_energy_eV_per_atom": -0.68, "structure_is_by_analogy": true}, {"formula": "LaIr3Ga2", "space_group": "P6/mmm", "share_of_atoms": 0.191, "formation_energy_eV_per_atom": -0.749, "structure_is_by_analogy": true}, {"formula": "La2Ir5Ga2", "space_group": "R-3m", "share_of_atoms": 0.041, "formation_energy_eV_per_atom": -0.763, "structure_is_by_analogy": true}], "energy_above_that_mixture_meV_per_atom": 25}, "notes_on_the_results": {"notes": ["No lower state came from starting with parallel or opposed spins."]}, "run_times": {"relaxation_and_ground_state": ["The learned potential PET-MAD, first guess at the structure, which DFT may not use (10 atoms): 12 s on 4 vCPUs (AMD EPYC).", "Our DFT code, r²SCAN single point, 8 runs (10 atoms): from 12 s (192 k-points, light settings) to 42 s (192 k-points, spin-polarised, light settings) on 4 vCPUs (AMD EPYC), summing to 3.2 min.", "Our DFT code, r²SCAN single point, 4 runs (20 atoms, spin-polarised, light settings): from 21 s (98 k-points) to 31 s (96 k-points) on 16 vCPUs (AMD EPYC), summing to 1.8 min.", "Our DFT code, r²SCAN relaxation (10 atoms, 196 k-points, 5 steps): 38 s on 4 vCPUs (AMD EPYC).", "Our DFT code, r²SCAN single point with band energies (10 atoms, 256 k-points, bands at 115 k-points): 13 s on 16 vCPUs (AMD EPYC).", "Our DFT code, r²SCAN single point with density of states (10 atoms, 147 k-points, 1,176-point k-mesh for the density of states): 17 s on 16 vCPUs (AMD EPYC).", "Our DFT code, r²SCAN+SOC single point with density of states (10 atoms, 147 k-points, 1,176-point k-mesh for the density of states): 39 s on 16 vCPUs (AMD EPYC).", "Together these used 63 vCPU-minutes."]}}